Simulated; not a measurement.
{"formula": "Tl4Bi3InS8", "space_group": "R-3m", "property": "orbital make-up of the electronic states", "method": {"name": "r²SCAN+rVV10, with Löwdin's projections of the states", "program": "our DFT code", "known_error": "In our tests on 61 crystals, our DFT code and VASP agreed within 0.05 eV on a centre and 1 point on a share nine times in ten, but another choice of orbitals often changes a share by 10 to 60% of itself, and typically moves a centre by 0.1 eV, or by 0.3 for an early metal's d and 0.7 for a metal's p."}, "notes": ["Our DFT code projects the states on free atoms' orbitals, made orthogonal by Löwdin's method, and our own script averages over energy, so counts and shares are approximate.", "A shell's centre is the mean energy of the middle 80% of its filled states, over all its element's atoms, and its marks are the means around their 10% and 90% points. Its count includes its share of the bonds, so a formally empty shell has one too.", "Energies are from the valence-band top, and states are counted down to −17 eV. A shell may have gaps between its marks, so its centre is a mean and needn't be a level. Weight in a distant band can pull a mark far out, and the centre too.", "The shares of the highest filled and the lowest empty state are means over any states that are degenerate with them. Those within 0.3 eV can differ, since a flatter band nearby can outweigh that state.", "The rest of the states lies in shells that aren't named, such as most elements' outer s, or in no orbital, as between the atoms.", "These states are calculated without spin–orbit coupling, which would split Bi 6p, In 5p and Tl 6p, and could mix or swap the make-up of the band edges.", "The remaining notes are on the crystal's structure and ground state.", "The ground state's two gaps alone don't show whether spin–orbit coupling has inverted the bands.", "Without spin–orbit coupling, the gap in r²SCAN+rVV10 of a compound of Pb, Bi or Po can be far wider than the real one, as it is in PbTe and Bi₂Te₃.", "With spin–orbit coupling a gap in r²SCAN+rVV10 is usually too narrow, unless the bands are inverted, so it needn't be nearer the real one than the gap without."], "values": {"filled_shells": {"Tl 6s": {"electrons_per_atom": 1.9, "centre_eV": -4.81, "lower_mark_eV": -6.4, "upper_mark_eV": -1.2}, "Tl 6p": {"electrons_per_atom": 1.0, "centre_eV": null, "lower_mark_eV": null, "upper_mark_eV": -1.6}, "Bi 6s": {"electrons_per_atom": 2.0, "centre_eV": -10.33, "lower_mark_eV": -14.1, "upper_mark_eV": -2.9}, "Bi 6p": {"electrons_per_atom": 2.2, "centre_eV": null, "lower_mark_eV": null, "upper_mark_eV": -2.4}, "In 5s": {"electrons_per_atom": 1.0, "centre_eV": -6.5, "lower_mark_eV": -13.0, "upper_mark_eV": -4.9}, "In 5p": {"electrons_per_atom": 1.5, "centre_eV": null, "lower_mark_eV": null, "upper_mark_eV": -2.5}, "S 3p": {"electrons_per_atom": 4.6, "centre_eV": -2.84, "lower_mark_eV": -5.7, "upper_mark_eV": -1.1}}, "shares_within_0.3_eV_of_the_valence_band_top_percent": {"S 3p": 64, "Tl 6s": 17, "Bi 6s": 10, "Bi 6p": 4, "Tl 6p": 2, "the rest": 3}, "shares_within_0.3_eV_of_the_conduction_band_bottom_percent": {"Tl 6p": 44, "Bi 6p": 14, "In 5s": 12, "S 3p": 10, "In 5p": 1, "Tl 6s": 1, "the rest": 17}, "shares_of_the_highest_filled_state_percent": {"S 3p": 67, "Tl 6s": 20, "Bi 6s": 11, "the rest": 3}, "shares_of_the_lowest_empty_state_percent": {"Tl 6p": 50, "Bi 6p": 26, "S 3p": 1, "the rest": 22}}, "structure": {"cell": {"a": 8.076, "c": 22.143}, "sites": [["Tl", "3a", 0, 0, 0], ["Tl", "9e", 0.5, 0, 0], ["Bi", "9d", 0.5, 0, 0.5], ["In", "3b", 0, 0, 0.5], ["S", "6c", 0, 0, 0.2383], ["S", "18h", 0.1589, 0.8411, 0.5684]], "relaxed_in": "r²SCAN+rVV10", "starting_structure": "a calculated one from the Alexandria database"}, "ground_state": {"method": "r²SCAN+rVV10", "program": "our DFT code", "energy_above_hull_meV_per_atom": 12, "magnetic_order": "none"}, "notes_on_the_results": {"notes": ["Part of Tl 6p lies far down, among the s bands, which pull its lower mark down to −13.3 eV, and can pull its centre too, which comes out at −5.19 eV, so neither is given as a value.", "Part of Bi 6p lies far down, among the s bands, which pull its lower mark down to −12.3 eV, and can pull its centre too, which comes out at −4.72 eV, so neither is given as a value.", "Part of In 5p lies far down, among the s bands, which pull its lower mark down to −13.6 eV, and can pull its centre too, which comes out at −6.83 eV, so neither is given as a value."]}, "run_times": {"this_property": ["Our DFT code, r²SCAN+rVV10 single point with density of states (16 atoms, 5×5×5 k-mesh, 9×9×9 k-mesh for the density of states): 45 s on 16 vCPUs (Intel Xeon)."]}}